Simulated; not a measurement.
{"material": "rock-salt MgO with 2 Ca for Mg in 16 formula units, with its cations in a quasi-random order, stress-free", "wanted": "its permittivity, soft modes and gap, as a capacitor's dielectric", "series": ["rock-salt MgO with 2 M for Mg in 16 formula units, with its cations in a quasi-random order, stress-free: M changes", "rock-salt MgO with n times 1 Ca for Mg, with its cations in a quasi-random order, stress-free: the share changes", "rock-salt MO with 2 Ca for M in 16 formula units, with its cations in a quasi-random order, stress-free: M changes"], "method": "Plane-wave PAW DFT in VASP 6.6.1 (a patched build, r10), at 0 K and without spin, in a neutral periodic cell, Mg₁₄Ca₂O₁₆. It has a cutoff of 600 eV, mostly the GW potentials, a correction for Pulay stress, and 16 k-points, moved a quarter of a step off Γ. Its cations' order is the one in that cell whose pair correlations are nearest to a random alloy's. The learned potential PET-MAD searched for distortions from 34 shaken starts, and PBEsol relaxed its lowest minimum. Each functional relaxed the atoms and the lattice itself, and went on downhill wherever a vibration at Γ was unstable, alone or with a strain, whose stiffness was taken from the learned potential. So only distortions with this cell's period were tried. Force constants are by central differences: along all 93 directions in PBEsol, and along the soft and polar ones (6 in r²SCAN+rVV10 and 6 in the LDA) in the others, with PBEsol's between the rest. Optical permittivities and Born charges are by perturbation theory, which VASP doesn't have for meta-GGAs. So each permittivity that is labelled r²SCAN+rVV10 has that functional's structure and forces, but PBEsol's optical part and Born charges on that structure. For fields of 1 MV/cm, the atoms are relaxed at fixed strain under the field's forces on their zero-field Born charges, with the symmetry that the field leaves. Gaps are on a finer mesh through Γ. A hybrid's is for the r²SCAN+rVV10 structure, as PBEsol's gap there plus the hybrid's change from it on a coarse mesh. The dielectric-dependent hybrid is PBE0 with its share of exact exchange set to 1 over PBEsol's mean optical permittivity there.", "definitions": "Permittivities are relative and at fixed strain, for one domain with classical ions at 0 K, and have no part from moving walls, hopping defects or carriers. a, b and c are the conventional axes of the ideal rock-salt structure, as this cell deforms them. Where it shears them, values along a, b and c are along the three perpendicular directions that lie nearest to them. A mean is a third of the trace. A numerical range is for every force constant being 0.1 eV/Å² stiffer or softer, and a permittivity is given as over a value where a direction that carries a dipole is too flat to resolve. The permittivity between two fields is the change in electric displacement over the change in field, each applied to the relaxed cell. An axis's soft mode is the lowest transverse vibration that gives at least a tenth of the ions' permittivity along it, or else the one that gives most. Where several give about a tenth, a slight change in the forces can change which that is. A negative frequency is an imaginary one. A polar distortion is one that allows a polarisation which the ions on their ideal sites wouldn't, and may be only a dopant's off-centring. Shifts are from the nearest ideal sites, less the anions' mean shift. Their polarisation has no part from the electrons, and includes that of the atoms that move around a dopant or vacancy, which isn't ferroelectricity. Space groups hold within 0.012 Å, and coordinations are Hoppe's effective ones. A cell's framework is the bonds of the cations on Mg's sites, up to 1.3 times each one's mean length. The cell counts as its phase while it keeps most of the ideal framework's bonds, gains few others, and keeps roughly its shape, so it may be tilted, distorted, or rebuilt around a dopant.", "known_errors": ["Against measurements, where the first method is judged by marks that were set beforehand. In these checks alone, a cell with any polar distortion counts as having a 1/ε of 0, since none of the measured crystals is ferroelectric.", "1/ε of rock-salt oxides at room temperature, in r²SCAN+rVV10, PBEsol and the LDA: 4 values are off by a mean 20%, 32% and 29%, or with signs −18%, −32% and −27% (mark 20%). That passes.", "1/ε between undoped oxides or their axes, in r²SCAN+rVV10, PBEsol and the LDA: 20 changes are off by 23%, 24% and 26% of their mean size (mark 50%); the sign is right in 20, 20 and 20 of 20 (mark 80%). That passes. Scored again afterwards, with each polar cell's own permittivity: 20 changes are off by 24%, 26% and 26% of their mean size; the sign is right in 20, 19 and 20 of 20.", "1/ε with doping or alloying, in rutile, perovskites and MgO, where Al in rutile has only a sign, in r²SCAN+rVV10, PBEsol and the LDA: 7 changes are off by 132%, 122% and 136% of their mean size (mark 50%); the sign is right in 8, 5 and 7 of 10 (mark 80%). That misses. Scored again afterwards, with each polar cell's own permittivity: 7 changes are off by 62%, 72% and 63% of their mean size; the sign is right in 8, 6 and 7 of 10.", "The permittivity in a field has no check against measurements for such oxides.", "Undoped oxides' soft modes at room temperature, in r²SCAN+rVV10, PBEsol and the LDA: 11 values are off by a mean 17%, 27% and 15%, or with signs −14%, −27% and −9% (mark 15%). That misses.", "Undoped oxides' lattice constants at room temperature, in r²SCAN+rVV10, PBEsol and the LDA: 12 values are off by a mean 0.2%, 0.3% and 1.2%, or with signs −0.2%, −0.3% and −1.2% (mark 0.5%). That passes.", "Undoped oxides' optical permittivity, which for the first method is PBEsol's on its structure, in r²SCAN+rVV10, PBEsol and the LDA: 7 values are off by a mean 15%, 16% and 15%, or with signs 15%, 16% and 15% (mark 10%). That misses.", "Undoped oxides' gaps, mostly optical ones, in HSE06, the dielectric-dependent hybrid, r²SCAN+rVV10, PBEsol and the LDA: 18 values are off by a mean 8%, 6%, 29%, 42% and 40%, or with signs −2.6%, 3.0%, −29%, −42% and −40% (mark 10%); 11 changes are off by 38%, 20%, 38%, 48% and 43% of their mean size (mark 50%); the sign is right in 10, 11, 10, 9 and 10 of 11 (mark 80%). That passes.", "Measured films of about Mg₁₃Be₃O₁₆ have a permittivity of 18 (Lee and others), nearly twice MgO's, which this method misses: r²SCAN+rVV10 gives about 9.6, against MgO's 9.5.", "A finer k-mesh moved a soft mode's force constant by up to 0.1 eV/Å² in rutile, anatase and SrTiO₃, which is about 3% of a permittivity of 100, and 30% of one of 1,000. Equivalent axes can differ by as much. Four cases were repeated whole on finer meshes, which moved their gaps by under 1%.", "In the first 63 repeats in Quantum ESPRESSO, with other potentials, PBEsol's 1/ε differed by a median 3%. Soft crystals differed more: KTaO₃'s permittivity was about 330 here and 2,500 there, and BaO's 109 and 75.", "A doped cell is one arrangement, and not an average over them. So the arrangement, and the cell's shape, can decide the sign of a change, and of a trend with the share.", "The learned potential slightly favours polar forms. Of the first 135 cells that were searched again from another seed, two ended lower, by 1 and 4 meV per formula unit. "], "static_permittivity_along_a_b_c": {"r²SCAN+rVV10": [11.6, 11.4, 11.4], "PBEsol": [12.2, 12.1, 12.1], "LDA": [11.4, 11.3, 11.3]}, "mean_static_permittivity": {"r²SCAN+rVV10": 11.5, "PBEsol": 12.1, "LDA": 11.3}, "optical_permittivity_along_a_b_c": {"PBEsol on the r²SCAN+rVV10 structure": [3.31, 3.32, 3.32], "PBEsol": [3.33, 3.33, 3.33], "LDA": [3.27, 3.27, 3.27]}, "along a (the most polarisable axis in PBEsol)": {"static_permittivity's_numerical_range": {"r²SCAN+rVV10": [11.5, 11.7], "PBEsol": [12.1, 12.3], "LDA": [11.3, 11.5]}, "permittivity_between_fields_of_±1_MV_per_cm": {"r²SCAN+rVV10": 11.6, "PBEsol": 12.2, "LDA": 11.4}, "polarisation_gained_in_each_field_uC_per_cm2": {"r²SCAN+rVV10": [0.94, 0.94], "PBEsol": [0.99, 0.99], "LDA": [0.92, 0.92]}, "energy_stored_in_each_field_J_per_cm3": {"r²SCAN+rVV10": [0.47, 0.47], "PBEsol": [0.5, 0.5], "LDA": [0.46, 0.46]}}, "soft_mode_along_a_b_c_per_cm": {"r²SCAN+rVV10": [263, 321, 321], "PBEsol": [255, 308, 308], "LDA": [265, 321, 321]}, "its_share_of_the_ions'_permittivity": {"r²SCAN+rVV10": [0.13, 0.14, 0.14], "PBEsol": [0.13, 0.13, 0.13], "LDA": [0.11, 0.12, 0.12]}, "the_cell's_lowest_and_highest_optical_vibration_per_cm": {"PBEsol": [219, 606]}, "gap_eV": {"r²SCAN+rVV10": 5.4, "PBEsol": 4.39, "LDA": 4.75, "HSE06": 6.31, "dielectric-dependent hybrid": 7.58}, "dielectric-dependent_hybrid's_share_of_exact_exchange": 0.302, "space_group": {"r²SCAN+rVV10": "Fmmm", "PBEsol": "Fmmm", "LDA": "Fmmm"}, "a_b_c_A": {"r²SCAN+rVV10": [4.276, 4.275, 4.275], "PBEsol": [4.294, 4.293, 4.293], "LDA": [4.244, 4.244, 4.244]}, "angles_deg": {"r²SCAN+rVV10": [89.8, 90.0, 90.0], "PBEsol": [89.9, 90.0, 90.0], "LDA": [89.9, 90.0, 90.0]}, "volume_per_formula_unit_A3": {"r²SCAN+rVV10": 19.54, "PBEsol": 19.79, "LDA": 19.11}, "mean_polar_shift_of_Mg_along_a_b_c_A": {"r²SCAN+rVV10": [0.0, 0.0, 0.0], "PBEsol": [0.0, 0.0, 0.0], "LDA": [0.0, 0.0, 0.0]}, "what_explains_them_in_r²SCAN+rVV10": {"by_element": {"Ca": {"mean_bond_A": 2.242, "shortest_bond_A": 2.224, "coordination": 6.0, "largest_shift_A": 0.02, "mean_PBEsol_born_charge_along_a_b_c_e": [2.28, 2.31, 2.31]}, "Mg": {"mean_bond_A": 2.119, "shortest_bond_A": 2.021, "coordination": 5.9, "largest_shift_A": 0.06, "mean_PBEsol_born_charge_along_a_b_c_e": [2.0, 1.99, 1.99]}, "O": {"largest_shift_A": 0.15, "mean_PBEsol_born_charge_along_a_b_c_e": [-2.03, -2.03, -2.03]}}, "framework's_bonds": {"ideal": 96, "lost": 0, "new": 0}, "valence_edge": {"over_the_mean_potential_at_the_oxygen_cores_eV": 121.32, "elements'_shares": {"O": 0.98}}, "conduction_edge": {"over_the_mean_potential_at_the_oxygen_cores_eV": 126.72, "elements'_shares": {"O": 0.45, "Mg": 0.44, "Ca": 0.11}}}, "changes": {"from": "rock-salt MgO, stress-free", "1000 over the mean static permittivity": {"r²SCAN+rVV10": -18.5, "PBEsol": -16.7, "LDA": -17.7, "methods_agree_on_the_sign": "yes"}, "the permittivity between fields of ±1 MV/cm along the most polarisable axis": {"r²SCAN+rVV10": 2.13, "PBEsol": 2.1, "LDA": 2.0, "methods_agree_on_the_sign": "yes"}, "the gap, in eV": {"r²SCAN+rVV10": -0.35, "PBEsol": -0.26, "LDA": -0.29, "HSE06": -0.35, "dielectric-dependent hybrid": -0.53, "methods_agree_on_the_sign": "yes"}}, "r²SCAN+rVV10_structure": {"cell_A": [[4.276, 4.281, 4.281], [4.276, 4.269, -4.269], [-4.276, 4.269, -4.269]], "fractional_positions": {"Ca": "0.2500 0.9984 0.7484; 0.2500 0.2516 0.0016", "Mg": "0.9940 0.2530 0.2470; 0.9943 0.9967 0.0033; 0.9940 0.7530 0.7470; 0.9943 0.5090 0.4910; 0.5057 0.2533 0.7467; 0.2500 0.5027 0.2527; 0.2500 0.7473 0.4973; 0.5060 0.9970 0.5030; 0.7546 0.9974 0.2520; 0.7454 0.2526 0.4980; 0.7454 0.5020 0.7474; 0.5057 0.7410 0.2590; 0.5060 0.4970 0.0030; 0.7546 0.7480 0.0026", "O": "0.9879 0.0004 0.4883; 0.9746 0.2627 0.7373; 0.9879 0.5117 0.9996; 0.5254 0.9873 0.0127; 0.2500 0.9879 0.2621; 0.4995 0.5002 0.4998; 0.0005 0.7498 0.2502; 0.2500 0.5121 0.7379; 0.2500 0.2621 0.4879; 0.5121 0.2496 0.2617; 0.7500 0.0000 0.7500; 0.5121 0.7383 0.7504; 0.2500 0.7379 0.0121; 0.7500 0.5000 0.2500; 0.7500 0.2500 0.0000; 0.7500 0.7500 0.5000"}}, "run_times": ["a search with the learned potential PET-MAD, 3 runs (16 to 32 atoms): 26 to 88 s each on 16 vCPUs (AMD EPYC).", "PBEsol relaxation in VASP, 2 runs (32 atoms): 81 to 185 s each on 32 vCPUs (AMD EPYC).", "PBEsol forces on displaced atoms in VASP, 3 runs (32 atoms): 440 to 491 s each on 32 vCPUs (AMD EPYC, Intel Xeon).", "r²SCAN+rVV10 relaxation in VASP (32 atoms): 443 s on 32 vCPUs (AMD EPYC).", "PBEsol permittivity and Born charges by perturbation theory in VASP, 2 runs (32 atoms): 433 to 436 s each on 32 vCPUs (AMD EPYC).", "r²SCAN+rVV10 forces on displaced atoms in VASP, 4 runs (32 atoms): 279 to 463 s each on 32 vCPUs (AMD EPYC, Intel Xeon).", "r²SCAN+rVV10 relaxation under constant forces in VASP (32 atoms): 533 s on 32 vCPUs (AMD EPYC).", "r²SCAN+rVV10 levels on a fine mesh in VASP (32 atoms): 236 s on 32 vCPUs (AMD EPYC).", "PBEsol relaxation under constant forces in VASP (32 atoms): 56 s on 32 vCPUs (AMD EPYC).", "PBEsol levels on a fine mesh in VASP, 2 runs (32 atoms): 110 to 123 s each on 32 vCPUs (AMD EPYC).", "LDA relaxation in VASP (32 atoms): 149 s on 32 vCPUs (AMD EPYC).", "LDA forces on displaced atoms in VASP, 2 runs (32 atoms): 127 to 330 s each on 32 vCPUs (AMD EPYC).", "LDA permittivity and Born charges by perturbation theory in VASP (32 atoms): 412 s on 32 vCPUs (AMD EPYC).", "LDA relaxation under constant forces in VASP (32 atoms): 128 s on 32 vCPUs (AMD EPYC).", "LDA levels on a fine mesh in VASP (32 atoms): 115 s on 32 vCPUs (AMD EPYC).", "HSE06 single point in VASP, 3 runs (16 to 32 atoms): 140 to 680 s each on 32 vCPUs (AMD EPYC, Intel Xeon).", "dielectric-dependent hybrid single point in VASP (32 atoms): 614 s on 32 vCPUs (AMD EPYC).", "PBEsol relaxation in VASP, 4 runs (16 atoms): 27 to 160 s each on 16 vCPUs (AMD EPYC, Intel Xeon).", "PBEsol forces on displaced atoms in VASP, 2 runs (16 atoms): 86 to 248 s each on 16 vCPUs (AMD EPYC).", "r²SCAN+rVV10 relaxation in VASP, 2 runs (16 atoms): 439 to 951 s each on 16 vCPUs (AMD EPYC).", "PBEsol permittivity and Born charges by perturbation theory in VASP, 2 runs (16 atoms): 111 to 528 s each on 16 vCPUs (AMD EPYC, Intel Xeon).", "r²SCAN+rVV10 forces on displaced atoms in VASP, 2 runs (16 atoms): 383 to 694 s each on 16 vCPUs (AMD EPYC).", "LDA relaxation in VASP, 2 runs (16 atoms): 36 to 184 s each on 16 vCPUs (AMD EPYC, Intel Xeon).", "LDA forces on displaced atoms in VASP, 2 runs (16 atoms): 42 to 131 s each on 16 vCPUs (AMD EPYC).", "PBEsol levels on a fine mesh in VASP, 2 runs (16 atoms): 38 to 185 s each on 16 vCPUs (AMD EPYC, Intel Xeon)."]}